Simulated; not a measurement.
{"formula": "CuAg3In", "space_group": "P-1", "property": "electric field gradients and quadrupole couplings", "method": {"name": "r²SCAN", "program": "dft", "known_error": "In our tests on 74 crystals, 83 quadrupole couplings of various elements lay typically 10% from the measured ones, and within 25% four times in five, though small ones can be far off."}, "notes": ["The gradients are for atoms at rest. Vzz is the tensor's principal value of largest size. A coupling is the size of eQVzz/h, for the isotope's tabulated quadrupole moment Q (Stone, IAEA, INDC(NDS)-0833, 2021). A site's number counts its element's sites in the structure's order.", "Spin–orbit coupling is left out, which can move the gradients at and beside In. In our tests it moved some heavy elements' by next to nothing, and Bi's in Bi₂Se₃ by over half."], "caution": "Some of these results are doubtful; see the notes after them.", "structure": {"cell": {"a": 5.175, "b": 5.918, "c": 5.991, "alpha": 103.75, "beta": 91.88, "gamma": 105.98}, "sites": [["Cu", "1a", 0, 0, 0], ["Cu", "1c", 0, 0.5, 0], ["Ag", "2i", 0.1968, 0.3937, 0.3754], ["Ag", "2i", 0.2039, 0.8932, 0.3743], ["Ag", "2i", 0.3689, 0.7917, 0.8067], ["In", "2i", 0.3628, 0.2847, 0.7946]], "relaxed_in": "r²SCAN", "starting_structure": "a calculated one from the Alexandria database"}, "values": {"sites": {"Cu1": {"Vzz_1e21_V_per_m2": 1.94, "asymmetry": 0.82, "Vzz_axis": "at 13° to its shortest bond (to In)", "isotope": "63Cu", "quadrupole_coupling_size_MHz": 10.3, "highest_NQR_line_MHz": 5.7}, "Cu2": {"Vzz_1e21_V_per_m2": 2.31, "asymmetry": 0.78, "Vzz_axis": "at 59° to its shortest bond (to Ag)", "isotope": "63Cu", "quadrupole_coupling_size_MHz": 12.3, "highest_NQR_line_MHz": 6.74}, "Ag1": {"Vzz_1e21_V_per_m2": 1.97, "asymmetry": 0.34}, "Ag2": {"Vzz_1e21_V_per_m2": 1.53, "asymmetry": 0.45}, "Ag3": {"Vzz_1e21_V_per_m2": -2.09, "asymmetry": 0.84}, "In": {"Vzz_1e21_V_per_m2": 5.0, "asymmetry": 0.31, "isotope": "115In", "quadrupole_coupling_size_MHz": 93.3, "highest_NQR_line_MHz": 15.4}}}, "ground_state": {"method": "r²SCAN", "program": "dft", "energy_above_hull_meV_per_atom": 64, "magnetic_order": "none"}, "notes_on_the_results": {"notes": ["By Löwdin's projections, Cu1's d orbitals hold 9.82 electrons, and dxy + dx²−y² − (dxz + dyz)/2 − dz² is +0.04, with z along the axis of Vzz; Cu2's d orbitals hold 9.81 electrons, and dxy + dx²−y² − (dxz + dyz)/2 − dz² is +0.03, with z along the axis of Vzz. These counts move charge from anions to cations, so they compare only between sites with like neighbours, and to about 0.03 electron. A positive imbalance makes Vzz more positive, but uneven p orbitals, which aren't counted, often outweigh it.", "At Ag1, Ag2, Ag3 and In, a coarser mesh of k-points may change the gradient by up to a quarter, or by 0.04 × 10²¹ V/m² where it is small.", "Where the asymmetry is near 1, Vzz's sign and axis say little."]}, "run_times": {"this_property": ["r²SCAN single point with electric field gradients, 2 runs (10 atoms): 91 s (1,152 k-points) and 2.7 min (2,496 k-points) on 16 vCPUs (Intel Xeon).", "r²SCAN single point (10 atoms, 560 k-points): 27 s on 16 vCPUs (AMD EPYC).", "Together these used 74 vCPU-minutes."]}}